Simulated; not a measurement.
{"formula": "Zr3VFe8", "space_group": "R3m", "property": "Bader charges", "method": {"name": "r²SCAN, with Bader's analysis of the density", "program": "our DFT code", "known_error": "In our tests on over 100 crystals, our DFT code's and VASP's mean charges of an element differed by 0.01 e in the median, and by about 0.3 e at most, in perchlorates, where our DFT code's match a calculation with all the electrons."}, "notes": ["Sites are numbered by element in the order of the structure's list, and are given only where an element's atoms differ by 0.05 e or more.", "A Bader charge is not an oxidation state: in a salt it's usually smaller, and in an alloy it also counts how the atoms share the space.", "Our own script averages the atoms' charges, and gives any maximum of the density on a bond between two like atoms of a non-metal or metalloid to those atoms.", "Electrons between the atoms, as in an electride, count as an atom's unless the density has a maximum there.", "The remaining notes are on the crystal's structure and ground state.", "r²SCAN puts the magnetic metals Cr, Fe and Co too low in energy beside many of their compounds, so one that has been made can seem unstable, most of all where that element is among its competing phases.", "r²SCAN can give a metal moments that are too large, or that the real one lacks, and can choose the wrong order."], "structure": {"cell": {"a": 4.963, "c": 24.284}, "sites": [["Zr", "3a", 0, 0, 0], ["Zr", "3a", 0, 0, 0.1268], ["Zr", "3a", 0, 0, 0.505], ["V", "3a", 0, 0, 0.6282], ["Fe", "3a", 0, 0, 0.3146], ["Fe", "3a", 0, 0, 0.8152], ["Fe", "9b", 0.1666, 0.8334, 0.3973], ["Fe", "9b", 0.1673, 0.8327, 0.8994]], "relaxed_in": "r²SCAN", "starting_structure": "a calculated one, made by putting other elements into a structure from the Materials Project or the Crystallography Open Database and relaxing it with the learned potential PET-OMat"}, "values": {"mean_charges_e": {"Zr": 1.36, "V": 0.73, "Fe": -0.6}, "charges_of_unlike_sites_e": {"Zr1": 1.39, "Zr2": 1.34, "Zr3": 1.36, "Fe1": -0.55, "Fe2": -0.66, "Fe3": -0.61, "Fe4": -0.59}, "mean_basin_volumes_Å3": {"Zr": 14.2, "V": 13.0, "Fe": 14.6}}, "ground_state": {"method": "r²SCAN", "program": "our DFT code", "energy_above_hull_meV_per_atom": 45, "magnetic_order": "ferrimagnetic"}, "run_times": {"this_property": ["Our DFT code, r²SCAN single point with Bader charges (12 atoms, 500 k-points, spin-polarised): 42 s on 16 vCPUs (AMD EPYC)."]}}